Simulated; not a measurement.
{"formula": "LiSr2YTe4", "space_group": "P2/m", "property": "band gap", "method": {"name": "HSE06, without phonons or spin–orbit coupling, but for the values that name the coupling", "program": "dft", "known_error": "In our tests on 150 semiconductors to which it gave 1 to 4 eV, HSE06 missed the measured gap by 0.3 eV on average, and was up to about 1 eV too narrow in ionic ones."}, "notes": ["The change that spin–orbit coupling makes to the gap is from HSE06 made self-consistent with it.", "In our tests on 16 gaps under 4 eV, HSE06 with the coupling was 0.2 eV narrower than measured on average, and it can be 1 eV narrower in an ionic crystal."], "values": {"band_gap_eV": 1.53, "gap_type": "direct", "valence_top_at": "Γ", "conduction_bottom_at": "Γ", "least_direct_gap_eV": 1.53, "band_gap_with_spin_orbit_eV": 1.23, "least_direct_gap_with_spin_orbit_eV": 1.23}, "structure": {"cell": {"a": 7.812, "b": 4.53, "c": 7.806, "beta": 108.91}, "sites": [["Li", "1a", 0, 0, 0], ["Sr", "1e", 0.5, 0.5, 0], ["Sr", "1g", 0.5, 0, 0.5], ["Y", "1f", 0, 0.5, 0.5], ["Te", "2m", 0.227, 0, 0.7438], ["Te", "2n", 0.2282, 0.5, 0.2461]], "relaxed_in": "r²SCAN+rVV10", "starting_structure": "a calculated one from the Alexandria database"}, "ground_state": {"method": "r²SCAN+rVV10", "program": "dft", "energy_above_hull_meV_per_atom": 47, "band_gap_eV": 1.17, "band_gap_with_spin_orbit_eV": 0.9, "magnetic_order": "none"}, "run_times": {"this_property": ["HSE06 single point with band energies (8 atoms, 54 k-points, bands at 4 k-points): 28 s on 16 vCPUs (Intel Xeon).", "HSE06 single point (8 atoms, 18 k-points): 5 s on 16 vCPUs (AMD EPYC).", "HSE06+SOC single point (8 atoms, 18 k-points): 56 s on 16 vCPUs (Intel Xeon).", "Together these used 24 vCPU-minutes."]}}